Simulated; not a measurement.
{"formula": "BaNb7O9", "space_group": "P4/mmm", "property": "phonon spectrum", "method": {"name": "harmonic phonons by finite displacements in r²SCAN", "program": "The DFT code for the forces and phonopy 4.13 for the interpolation, with our own scripts for the force constants and sums", "known_error": "In our tests on crystals that r²SCAN makes metals without moments, the entropy at 298 K was typically 2% from the measured one and at worst 13% too low (13 crystals), the highest optical frequency at Γ, without any longitudinal shift, typically 4% and at worst 14% (14), and the zone's boundary wasn't tested."}, "notes": ["The force constants are from frozen waves at 6 distinct wavevectors, on a superlattice that is at least 8 Å across.", "The electrons are smeared by 0.15 eV, which weakens any anomaly that comes from the Fermi surface.", "On a superlattice under 10 Å across the displacements may be off by 5% or more, since it has few of the long waves on which they rest.", "The sums over the modes are given whether or not the crystal survives to each temperature, and leave out anharmonicity, thermal expansion and the electrons' part.", "The k-points can move a metal's low modes far: in our tests a denser mesh raised one by half in one metal, and made a large imaginary one real in another.", "An instability that the Fermi surface causes between the calculated wavevectors could be missed, as could a weak one to a uniform strain.", "The Debye temperature is that of a Debye spectrum with the same mean frequency, and can lie far from the usual one, which rests on the sound waves.", "The dispersion's lines are in the reciprocal axes of the conventional cell, and run from Γ up to the wave that doubles the primitive cell. A point with * is interpolated, which is least sure for the lowest branches, and can make a real mode imaginary. On a superlattice under 10 Å across, a low mode with * can be off by half or more, as one was in our test of HfVGe."], "caution": "Some of these results are doubtful; see the notes after them.", "structure": {"cell": {"a": 4.2, "c": 12.451}, "sites": [["Ba", "1a", 0, 0, 0], ["Nb", "1d", 0.5, 0.5, 0.5], ["Nb", "2h", 0.5, 0.5, 0.1684], ["Nb", "4i", 0, 0.5, 0.3284], ["O", "1c", 0.5, 0.5, 0], ["O", "2e", 0, 0.5, 0.5], ["O", "2g", 0, 0, 0.3344], ["O", "4i", 0, 0.5, 0.1609]], "relaxed_in": "r²SCAN", "starting_structure": "a measured one from the Crystallography Open Database"}, "values": {"has_imaginary_modes": false, "highest_frequency_cm-1": 633, "optical_frequencies_at_gamma_cm-1": [84, 84, 92, 92, 113, 142, 142, 154, 154, 170, 171, 171, 171, 180, 180, 191, 191, 191, 219, 230, 245, 245, 281, 312, 312, 314, 314, 315, 315, 319, 326, 477, 478, 478, 481, 481, 483, 488, 488, 498, 514, 514, 517, 517, 536, 554, 560, 567], "frequencies_at_zone_boundary_cm-1": {"Z": [47, 47, 54, 54, 82, 90, 97, 97, 147, 147, 151, 163, 163, 167, 167, 172, 177, 177, 188, 188, 193, 218, 246, 246, 248, 271, 312, 312, 313, 313, 316, 316, 319, 326, 478, 478, 481, 481, 484, 488, 488, 490, 501, 514, 514, 517, 517, 527, 536, 555, 580], "X": [82, 94, 102, 129, 131, 142, 144, 145, 145, 161, 162, 165, 189, 193, 195, 210, 218, 231, 232, 244, 248, 249, 257, 264, 273, 286, 288, 297, 306, 311, 311, 341, 344, 356, 474, 476, 482, 483, 488, 509, 509, 510, 510, 534, 546, 546, 554, 564, 587, 620, 627], "R": [82, 94, 101, 133, 135, 137, 143, 151, 151, 161, 162, 162, 164, 199, 203, 204, 217, 238, 241, 247, 249, 249, 259, 260, 272, 278, 287, 300, 301, 312, 314, 332, 347, 356, 473, 477, 488, 489, 496, 496, 510, 510, 514, 517, 545, 552, 556, 562, 587, 619, 627], "M": [96, 96, 99, 154, 154, 154, 154, 156, 162, 171, 186, 188, 200, 223, 223, 224, 224, 230, 250, 260, 260, 262, 262, 263, 284, 284, 284, 293, 298, 306, 315, 371, 373, 398, 485, 485, 502, 507, 507, 526, 532, 532, 532, 562, 606, 606, 612, 613, 613, 622, 633], "A": [96, 96, 99, 140, 140, 157, 161, 164, 164, 171, 186, 200, 201, 204, 225, 228, 228, 228, 257, 262, 262, 263, 266, 266, 274, 274, 283, 292, 298, 306, 317, 361, 388, 393, 493, 493, 499, 499, 504, 526, 531, 532, 532, 562, 606, 606, 613, 613, 615, 618, 633]}, "dispersion_cm-1": {"(ζ, 0, 0)": {"ζ = 0": [0, 0, 0, 84, 84, 92, 92, 113, 142, 142, 154, 154, 170, 171, 171, 171, 180, 180, 191, 191, 191, 219, 230, 245, 245, 281, 312, 312, 314, 314, 315, 315, 319, 326, 477, 478, 478, 481, 481, 483, 488, 488, 498, 514, 514, 517, 517, 536, 554, 560, 567], "ζ = 1/4*": [70, 73, 88, 95, 101, 123, 144, 144, 145, 155, 171, 172, 175, 176, 183, 198, 200, 206, 212, 218, 220, 231, 232, 254, 258, 285, 295, 306, 311, 311, 313, 331, 332, 345, 476, 478, 479, 483, 488, 499, 506, 512, 513, 519, 535, 538, 543, 546, 554, 569, 582], "ζ = 1/2": [82, 94, 102, 129, 131, 142, 144, 145, 145, 161, 162, 165, 189, 193, 195, 210, 218, 231, 232, 244, 248, 249, 257, 264, 273, 286, 288, 297, 306, 311, 311, 341, 344, 356, 474, 476, 482, 483, 488, 509, 509, 510, 510, 534, 546, 546, 554, 564, 587, 620, 627]}, "(ζ, ζ, 0)": {"ζ = 0": [0, 0, 0, 84, 84, 92, 92, 113, 142, 142, 154, 154, 170, 171, 171, 171, 180, 180, 191, 191, 191, 219, 230, 245, 245, 281, 312, 312, 314, 314, 315, 315, 319, 326, 477, 478, 478, 481, 481, 483, 488, 488, 498, 514, 514, 517, 517, 536, 554, 560, 567], "ζ = 1/4*": [86, 88, 91, 112, 145, 148, 152, 160, 162, 169, 181, 182, 184, 187, 202, 207, 219, 225, 229, 233, 238, 246, 249, 250, 263, 285, 290, 291, 295, 295, 313, 348, 351, 367, 480, 483, 493, 498, 507, 510, 522, 531, 533, 538, 544, 554, 559, 563, 565, 576, 579], "ζ = 1/2": [96, 96, 99, 154, 154, 154, 154, 156, 162, 171, 186, 188, 200, 223, 223, 224, 224, 230, 250, 260, 260, 262, 262, 263, 284, 284, 284, 293, 298, 306, 315, 371, 373, 398, 485, 485, 502, 507, 507, 526, 532, 532, 532, 562, 606, 606, 612, 613, 613, 622, 633]}, "(0, 0, ζ)": {"ζ = 0": [0, 0, 0, 84, 84, 92, 92, 113, 142, 142, 154, 154, 170, 171, 171, 171, 180, 180, 191, 191, 191, 219, 230, 245, 245, 281, 312, 312, 314, 314, 315, 315, 319, 326, 477, 478, 478, 481, 481, 483, 488, 488, 498, 514, 514, 517, 517, 536, 554, 560, 567], "ζ = 1/4*": [26, 26, 47, 72, 72, 95, 95, 108, 145, 145, 157, 157, 159, 170, 170, 172, 178, 178, 190, 190, 192, 219, 239, 245, 245, 276, 312, 312, 313, 313, 316, 316, 319, 326, 478, 478, 479, 481, 481, 488, 488, 490, 495, 514, 514, 517, 517, 533, 546, 554, 576], "ζ = 1/2": [47, 47, 54, 54, 82, 90, 97, 97, 147, 147, 151, 163, 163, 167, 167, 172, 177, 177, 188, 188, 193, 218, 246, 246, 248, 271, 312, 312, 313, 313, 316, 316, 319, 326, 478, 478, 481, 481, 484, 488, 488, 490, 501, 514, 514, 517, 517, 527, 536, 555, 580]}}, "density_of_states": {"bin_width_cm-1": 40, "percent_of_modes": [0, 1, 7, 8, 14, 10, 10, 11, 4, 2, 0, 1, 14, 10, 5, 3]}, "mean_frequency_cm-1": 322, "mean_frequency_by_element_cm-1": {"Ba": 97, "Nb": 211, "O": 433}, "debye_temperature_of_the_mean_frequency_K": 618, "widest_gap_cm-1": 75, "branch_groups": [{"branches": 34, "range_cm-1": [0, 398], "kinetic_energy_percent": {"Nb": 59, "O": 32}}, {"branches": 17, "range_cm-1": [473, 633], "kinetic_energy_percent": {"O": 95}}], "zero_point_energy_meV_per_atom": 59.9, "vibrational_free_energy_meV_per_atom": {"50 K": 60, "100 K": 58, "200 K": 49, "298 K": 32, "600 K": -58, "1000 K": -234}, "vibrational_entropy_J_per_K_mol_atoms": {"50 K": 1.0, "100 K": 4.6, "200 K": 13.1, "298 K": 20.4, "600 K": 35.8, "1000 K": 48.1}, "isochoric_heat_capacity_J_per_K_mol_atoms": {"50 K": 2.6, "100 K": 8.4, "200 K": 16.2, "298 K": 20.0, "600 K": 23.5, "1000 K": 24.4}, "isochoric_specific_heat_at_298_K_J_per_g_K": 0.365, "mean_on_site_force_constant_N_per_m": {"Ba": 84, "Nb": 280, "O": 193}, "rms_displacement_along_one_axis_at_298_K_Å": {"Ba": 0.081, "Nb": 0.052, "O": 0.069}, "rms_displacement_along_one_axis_at_0_K_Å": {"Ba": 0.037, "Nb": 0.031, "O": 0.053}, "rms_displacement_by_axis_at_298_K_Å": {"Ba": {"c": 0.077, "perpendicular to c": 0.083}, "Nb": {"c": 0.055, "perpendicular to c": 0.051}, "O": {"c": 0.067, "perpendicular to c": 0.071}}}, "ground_state": {"method": "r²SCAN", "program": "dft", "energy_above_hull_meV_per_atom": 0, "magnetic_order": "none"}, "notes_on_the_results": {"notes": ["The zone's boundary is listed only where a wave doubles the cell. The softest mode there has 85% of its kinetic energy on Nb and 15% on O, and moves the atoms mostly perpendicular to c.", "It's calculated as a metal, without LO–TO splitting, so if the real crystal has a gap, the top of each band of modes may be too low."]}, "run_times": {"this_property": ["r²SCAN single point (17 atoms, 256 k-points): 11 s on 4 vCPUs (AMD EPYC).", "r²SCAN single point, 51 runs: from 17 s (17 atoms, 256 k-points) to 1.9 min (34 atoms, 128 k-points) on 16 vCPUs, summing to 45 min.", "phonopy, phonon spectrum and thermal properties from given force constants (17 atoms): 2 s on 4 vCPUs (AMD EPYC).", "phonopy, phonon density of states from given force constants (17 atoms): 2 s on 4 vCPUs (AMD EPYC).", "phonopy, phonon dispersion from given force constants (17 atoms): 2 s on 4 vCPUs (AMD EPYC).", "Together these used 12 vCPU-hours."]}}